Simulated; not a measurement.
{"formula": "PdAsSe", "space_group": "P2_1/c", "property": "band gap", "method": {"name": "HSE06, without phonons or spin–orbit coupling", "program": "dft", "known_error": "In our tests HSE06 closed several narrow gaps, of up to 0.3 eV, and an optical one of 0.75 eV. A zero can also be false where the real crystal has a lower symmetry."}, "notes": ["The calculation keeps the crystal's symmetry, so it could miss a gap that needs orbitals or charges to order, or atoms to pair."], "caution": "The crystal's structure or ground state is in some doubt; see the notes after the results.", "values": {"band_gap_eV": 0.0}, "structure": {"cell": {"a": 6.361, "b": 6.112, "c": 6.309, "beta": 102.69}, "sites": [["Pd", "4e", 0.244, 0.0072, 0.2516], ["As", "4e", 0.1422, 0.1203, 0.8571], ["Se", "4e", 0.3455, 0.6156, 0.1613]], "relaxed_in": "r²SCAN", "starting_structure": "a calculated one from the Alexandria database"}, "ground_state": {"method": "r²SCAN", "program": "dft", "energy_above_hull_meV_per_atom": 19, "band_gap_eV": 0.0, "magnetic_order": "none"}, "notes_on_the_results": {"notes": ["The remaining notes are on the crystal's structure and ground state.", "The crystal lies 19 meV per atom above another structure of this formula, a measured one (COD 9012263) in space group P2_13."]}, "run_times": {"this_property": ["HSE06 single point with band energies (12 atoms, 72 k-points, bands at 10 k-points): 1.8 min on 16 vCPUs (Intel Xeon).", "HSE06 single point (12 atoms, 72 k-points): 44 s on 16 vCPUs (Intel Xeon).", "Together these used 40 vCPU-minutes."]}}